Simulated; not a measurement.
{"formula": "Sc3GaTe6", "space_group": "Cmc2_1", "property": "effective masses", "method": {"name": "r²SCAN+rVV10 without spin–orbit coupling or phonons, as the bare bands' conductivity masses, averaged over each edge's carriers at 300 K", "program": "The DFT code and BoltzTraP2 26.3.1", "known_error": "In our tests against HSE06 with spin–orbit coupling, r²SCAN's mean masses were 8% off for the electrons of 12 semiconductors and 13% off for the holes of nine, which were mostly too light."}, "notes": ["A carrier's mass is the harmonic mean over directions.", "The distance to the next band is the least at one k-point, among the states within 0.1 eV of the edge.", "Spin–orbit coupling on its heavy atoms can change the masses markedly.", "Coordinates of k are in the reciprocal axes of the conventional cell.", "The remaining notes are on the crystal's structure and ground state.", "Without spin–orbit coupling, a narrow gap in r²SCAN+rVV10 of a compound of Sb, Te, Hg or Tl can be too wide as well as too narrow."], "structure": {"cell": {"a": 11.577, "b": 14.314, "c": 6.951}, "sites": [["Sc", "4a", 0, 0.0924, 0], ["Sc", "8b", 0.1815, 0.4036, 0.11], ["Ga", "4a", 0, 0.2938, 0.6392], ["Te", "4a", 0, 0.2793, 0.267], ["Te", "4a", 0, 0.462, 0.7975], ["Te", "8b", 0.1648, 0.039, 0.3017], ["Te", "8b", 0.1721, 0.225, 0.8374]], "relaxed_in": "r²SCAN+rVV10", "starting_structure": "a calculated one from the Alexandria database"}, "values": {"electron_mass_mₑ": 0.79, "electron_masses_by_direction_mₑ": {"along c": 0.56, "along b": 0.83, "along a": 1.2}, "electron_density_of_states_mass_mₑ": 1.3, "effective_density_of_conduction_states_at_300_K_per_cm3": 3.6e+19, "conduction_bottom_at": "near k = (0, 0, 0.31)", "distance_to_the_next_conduction_band_eV": 0.13, "hole_mass_mₑ": 0.48, "hole_masses_by_direction_mₑ": {"along a": 0.2, "along c": 0.89, "along b": 4.4}, "hole_density_of_states_mass_mₑ": 0.87, "effective_density_of_valence_states_at_300_K_per_cm3": 2e+19, "valence_top_at": "zone-boundary point k = (0, 1, 0)", "distance_to_the_next_valence_band_eV": 0.21}, "ground_state": {"method": "r²SCAN+rVV10", "program": "dft", "energy_above_hull_meV_per_atom": 108, "magnetic_order": "none"}, "run_times": {"this_property": ["r²SCAN+rVV10 single point with band energies, 6 runs (20 atoms, 48 k-points): from 40 s (bands at 24 k-points) to 3.8 min (bands at 251 k-points) on 16 vCPUs (AMD EPYC), summing to 17 min.", "BoltzTraP2, band interpolation and Boltzmann transport (20 atoms, 6 bands, 639 irreducible k-points): 8 s on 4 vCPUs (AMD EPYC).", "Together these used 4.5 vCPU-hours."]}}